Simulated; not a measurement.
{"series": "Si3H8* → SiH3SiH2* + SiH3* on Mo₃Si(110)", "what_changes": "the layer that covers the face", "about": "These values are gathered from the members' own records, and the series may have further members that aren't given here. A pair of members is compared in the methods that have both. The methods disagree on it if two put it in opposite orders, each by more than any stated margin, and it's otherwise too close to tell if one is within that margin. Signs are counted likewise. A percentage is null where the mean size is within the margin. Agreement between methods doesn't show that they're right.", "quantities": [{"quantity": "the top above the free molecule, in eV", "methods_and_checks": ["Plane-wave PAW DFT. rev-vdW-DF2 made the structures and vibrations, from starts that learned potentials proposed, and r²SCAN+rVV10, optB88-vdW and RPBE are single points on those structures. optB88-vdW is close kin to rev-vdW-DF2, so their agreement shows little. RPBE has no dispersion, so it binds large fragments too weakly, to the slab and to each other. A star marks what is adsorbed. Energies are electronic, with no zero-point energy unless they say so. PET-MAD ran with D3 dispersion. A covered cell keeps its whole layer, and no barrier to getting through that is counted. Against 15 barriers of small molecules on Ru, Rh, Ir and NiAl, derived from measurements (three are those of functionals that match molecular beams, one of them RPBE), the mean absolute error was 0.41 eV (46% of the mean size) in rev-vdW-DF2, 0.50 (55%) in r²SCAN+rVV10, 0.35 (39%) in optB88-vdW and 0.16 (18%) in RPBE. On average rev-vdW-DF2 put the 7 from the gas 0.56 eV (77%) too low, the 5 splittings on the surface 0.29 eV (31%) too low and the 3 recombinations 0.28 eV (22%) too high. In rev-vdW-DF2, 29 differences between them of over 0.2 eV (0.87 on average) were 58% off, and 86% had the right sign. So rev-vdW-DF2 missed our pass mark (0.2 eV and 25%, with differences under 50% off and 85% right in sign). RPBE met it. Trends between faces are barely tested. No measured case had a halogen, a precursor or a large ligand, or was on Mo or a silicide. That check is of clean faces. Among spectators only two values were checked, water's binding among O on Ru and CO's barrier to burning among O on Rh (with 0.44 of a layer, against the measured 0.5), and the mean absolute error was 0.18 eV (20% of the mean size) in rev-vdW-DF2, 0.33 (37%) in r²SCAN+rVV10, 0.18 (21%) in optB88-vdW and 0.27 (30%) in RPBE. These are too few for a pass."], "members": [{"member": "none", "rev-vdW-DF2": -1.7, "r²SCAN+rVV10": -1.78, "optB88-vdW": -1.52, "RPBE": -0.56}, {"member": "CO*, 4 in the cell, or 3.0 a nm²", "note": "Its own record lists doubts.", "rev-vdW-DF2": -1.71, "r²SCAN+rVV10": -1.81, "optB88-vdW": -1.55, "RPBE": -0.46}, {"member": "N(CH3)2*, 5 in the cell, or 3.7 a nm²", "note": "Its own record lists doubts. ", "rev-vdW-DF2": -1.21, "r²SCAN+rVV10": -1.42, "optB88-vdW": -1.23, "RPBE": 0.22}, {"member": "PF3*, 5 in the cell, or 3.7 a nm²", "note": "Its own record lists doubts. ", "rev-vdW-DF2": -0.4, "r²SCAN+rVV10": -0.56, "optB88-vdW": -0.14, "RPBE": 1.76}, {"member": "I*, 8 in the cell, or 5.9 a nm²", "note": "On the lowest proposed path DFT found no saddle, and its products relaxed straight back to the reactants. The path may rise further, so the barrier is a lower bound for it. Its own record lists doubts. ", "r²SCAN+rVV10": 1.29, "optB88-vdW": 1.24, "RPBE": 3.0}, {"member": "Cl*, 12 in the cell, or 8.9 a nm²", "note": "The reactants are still whole on both sides of this saddle, so it only changes how they're bound. Its own record lists doubts. ", "rev-vdW-DF2": 1.82, "r²SCAN+rVV10": 1.97, "optB88-vdW": 2.2, "RPBE": 4.14}, {"member": "Si*, 12 in the cell, or 8.9 a nm²", "note": "Its own record lists doubts.", "rev-vdW-DF2": 0.18, "r²SCAN+rVV10": 0.17, "optB88-vdW": 0.2, "RPBE": 1.2}, {"member": "F*, 20 in the cell, or 14.8 a nm²", "note": "The Si–Si distance is already 3.22 Å in the minimum before this saddle, which is past what counts as a bond. Its own record lists doubts. ", "r²SCAN+rVV10": 2.56, "RPBE": 4.69}, {"member": "O*, 23 in the cell, or 17.0 a nm²", "note": "On the lowest proposed path DFT found no saddle, and its products relaxed straight back to the reactants. The path may rise further, so the barrier is a lower bound for it. Its own record lists doubts. ", "r²SCAN+rVV10": 2.49, "optB88-vdW": 2.23, "RPBE": 3.59}]}]}